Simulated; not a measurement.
{"film": "amorphous Ga–Zn oxide (Ga:Zn = 5:1)", "defect": "one added H", "series": "Added H atoms in amorphous Ga–Zn oxide (Ga:Zn = 5:1), from site to site", "method": "Plane-wave PAW DFT in our DFT code, at the one k-point (¼, ¼, ¼) and at the film's own fixed lattice. r²SCAN found the structures, with the middle of a smooth cutoff at 330 eV in the searches and then at 540 eV. HSE06, DD-PBE0 and HISS are single points at those structures, at 510 eV. DD-PBE0 has 1/ε∞ = 0.309 of exact exchange, by the film's calculated ε∞, and HISS is a double range-separated hybrid. An even number of electrons was relaxed without spin, and then tested for a lower magnetic state in r²SCAN, but in the hybrids only at saddles with a narrow gap. \"HSE06, relaxed\" is no single point, but has each structure converged again in HSE06. At each charge DFT relaxed starting structures about the site, and for a full shell that stayed there a learned potential proposed more. The lowest form at the site was taken, which needn't be the lowest in the cell. Where hops were searched, it then settled, step by step, into any lower minimum that it reaches with its electrons kept, either over less than 0.2 eV or, if that minimum is no hop away, by a way no higher than its lowest hop. Values are for the settled form unless they say otherwise. H was searched throughout one sphere, of radius 3.5 Å about an O, so its forms lie at different places. At +1 it's a hydroxyl. At −1 it was searched as H⁻ on metal, and separately as a hydroxyl beside two electrons that metals trap within 4.2 Å of the H, and a level takes the lower of those in each method unless it says otherwise. That second search mostly began by drawing two metals together as the O between them made way. It had no learned potential, hops or settling, so how fast its form arises is unknown, and charge 0 wasn't started from it. A hop moves an O or H by over 1.5 Å to another site, or changes what an H is bonded to. It keeps any trapped electrons at every minimum and saddle on its way, and in r²SCAN has a barrier back of at least 0.15 eV. Its barrier is r²SCAN's highest saddle over the start, with no zero-point energy or correction for images. Where it has several, those within 0.1 eV of that one were tested too, and some lower ones, as where its prefactor is large. Its rate adds the waiting time over any of them that lengthens the wait by a quarter or more in some method. An untested one may still be the slowest. A rate is along that one way, and counts no time in any minimum but the start. A hop's end may fall further. A single hop may be undone, so these aren't the activation energies of diffusion. Climbing-image nudged elastic bands (NEBs) ran towards the likeliest neighbouring minima. A saddle was sought at each hump, and any that converged was relaxed down both sides, until saddles, or NEBs with no hump, joined the two ends, or a few rounds had run. The lowest hops found are given, with each sort of end in turn. Rates are from harmonic transition-state theory with quantum modes and no thermal expansion, times Skodje and Truhlar's tunnelling factor for a parabolic barrier. A prefactor is one saddle's rate divided by exp(−barrier/kT), so it includes the zero-point energy, which the barrier leaves out. Every method's rate has r²SCAN's prefactor, in which any other mode within 15 cm⁻¹ of zero counts as 15. The modes are the whole cell's, at the lower cutoff. Structures and charges are r²SCAN's. In, Ga and Zn count as bonded to O within 2.65, 2.35 and 2.5 Å, and to H within 2.45, 2.2 and 2.25. A bond to O is broken or made if it passes that by 0.15 Å on both sides. Coordinates are in Å from the O, the vacant site, the H or the middle of two H.", "film's_making": "The film is modelled by 8 cubic, periodic and stoichiometric cells of 174 atoms, with no surface and no hydrogen of their own. A learned potential cooled each from a melt, at 10 K/ps from 1,900 to 700 K, at no pressure. r²SCAN relaxed the cells to zero pressure, though a cube keeps a shear stress of about 1 GPa, and aged them: it put a vacancy (neutral, and +2) or a proton at each O, or a hydride beside each metal atom, relaxed, undid that and relaxed again, and kept any form that was over 0.04 eV lower with no O–O or metal–metal bond. A wider search can still find lower ones. A sputtered or ALD film isn't made so, and its structure may differ.", "known_errors": "At 34 sites r²SCAN's search was repeated with twice the effort and another seed. Of their 50 lowest barriers, 37 stayed within 0.05 eV. The rest moved by a median of 24%, and three several-fold, mostly as the defect began in another form. At the full cutoff and with opposite finite differences, 12 hops' r²SCAN prefactors moved by 0.08 of a decade (root mean square; 20%), but the harmonic approximation itself wasn't tested. Converged again in cells eight times as large, in r²SCAN at the lower cutoff, 61 barriers moved by 0.10 eV (root mean square; 12% of their mean), and most where the defect rearranges the film widely. Nine more had saddles whose filled level lay over r²SCAN's conduction edge or within 0.3 eV of it, and at least four of those ionised. Even with their electrons kept at the defect, the nine fell by 25% on average (17% in HSE06 at those structures), and two by over 75%. At the same structures, 31 r²SCAN barriers differed in VASP by 0.05 eV (root mean square; 6%). Against the RPA at the same structures, 36 barriers of defects with H were on average 12% lower in r²SCAN, and 7 to 8% in HSE06 and DD-PBE0, while HISS's scattered by 12%. For 24 of bare vacancies, the root mean square difference was 5% in HSE06 and DD-PBE0, 10% in r²SCAN and 14% in HISS. ", "lab_check": "We found no measurement of single hops in a film, or of H⁻'s, so only H⁺'s long-range diffusion was tested. For H⁺ in crystalline In₂O₃, HSE06's diffusivity at 450 °C was 6 times the measured one, within our bar of 30 times, but its activation energy was 44% (0.21 eV) too high, which misses our bar of 25%. In amorphous InGaZnO₄, HSE06's diffusivity (a geometric mean of eight cells) was off from four measured ones by a factor of 12 (from the logarithms' root mean square), within the bar of 30, being about 12 times too low at 100 °C and 19 times too high at 400. Its activation energy was 54% (0.44 eV) over the slope through those four, which misses the bar of 25%, and the other methods' were 46 to 68% over. The search was widened after the first comparison, in which HSE06 had a factor of 14 and 61%. The four are from one study, by way of a later paper's figure, of films rich in H whose ratio we took to be 1:1:1, and don't lie on one line: deuterium's slope up to 200 °C is 0.89 eV, and H's from 300 °C is 1.29. In crystalline ZnO, where we set no bar as measured slopes disagree, HSE06's diffusivity at 300 °C was about 85 times two measured ones, which traps may lower. Models of films' anneals and transistors' drift that were built on like calculations have missed their tests against measurements.", "cell": {"atoms": "Ga60 Zn12 O102", "side_Å": 12.86, "film's_density_g/cm³": 5.2}, "site": "cell 7, site 167, an O that was chosen at random, apart from its cell's others", "charges": [{"charge": "+1", "start": {"hydrogen_is": "a hydroxyl", "hydrogen": [{"nearest_O_Å": 0.969, "next_O_Å": 2.42, "between_those_O_Å": 3.08, "nearest_O's_metals": "Ga at 1.90 Å (4 O), Ga at 1.90 Å (4 O)", "Bader_charge_e": 0.63}]}, "search": "33 relaxations at neighbouring places, 65 NEBs and 71 saddles, after pooling with another search in this cell", "hops": [{"hop": "the proton moves to another O", "saddles_on_the_way": 1, "H_moves_Å": [1.54], "film's_change": {"furthest_move": "Zn by 0.60 Å", "move_over_0.5_Å": "1 Zn", "bonds_broken": "1 Zn–O", "bonds_made": "1 Zn–O"}, "saddle": {"its_unstable_mode_moves_most": "H", "hydrogen": [{"nearest_O_Å": 1.224, "next_O_Å": 1.25, "between_those_O_Å": 2.45, "nearest_O's_metals": "Ga at 1.86 Å (4 O), Ga at 1.86 Å (4 O)", "Bader_charge_e": 0.64}], "atoms_within_3.5_Å_of_the_moving_H_xyz": "H 0.00 0.00 0.00; O -0.69 -0.97 -0.27; O 0.93 0.83 0.11; Ga 0.50 -1.97 -1.30; Ga 2.51 -0.01 -0.19; Ga 0.82 2.57 -0.63; Ga -2.50 -1.05 -0.72; O 2.19 -1.80 -0.54; O 1.23 -1.59 2.09; O 0.36 -0.96 -2.87; O 0.25 1.97 -2.35; Ga -0.96 0.64 -2.88; O -3.18 0.30 0.30; Zn 1.84 0.17 2.87; O 0.50 1.55 3.06; O -0.16 3.39 0.79"}, "end": {"hydrogen_is": "a hydroxyl", "hydrogen": [{"nearest_O_Å": 0.998, "next_O_Å": 1.81, "between_those_O_Å": 2.76, "nearest_O's_metals": "Ga at 1.85 Å (4 O), Ga at 1.93 Å (5 O)", "Bader_charge_e": 0.65}]}, "end_over_the_start_eV": {"r²SCAN": 0.14, "HSE06": 0.16, "DD-PBE0": 0.19, "HISS": 0.25, "HSE06, relaxed": 0.15}, "barrier_eV": {"r²SCAN": 0.31, "HSE06": 0.33, "DD-PBE0": 0.38, "HISS": 0.45, "HSE06, relaxed": 0.33}, "barrier's_range_across_methods": {"eV": 0.14, "percent_of_their_mean": 38}, "notes": ["It has no rates, as the start or the saddle has another imaginary mode, or the saddle none."]}, {"hop": "the proton moves to another O", "saddles_on_the_way": 1, "H_moves_Å": [1.23], "film's_change": {"furthest_move": "Zn by 0.26 Å"}, "saddle": {"its_unstable_mode_moves_most": "H", "hydrogen": [{"nearest_O_Å": 1.22, "next_O_Å": 1.27, "between_those_O_Å": 2.47, "nearest_O's_metals": "Ga at 1.86 Å (4 O), Ga at 1.87 Å (4 O)", "Bader_charge_e": 0.63}], "atoms_within_3.5_Å_of_the_moving_H_xyz": "H 0.00 0.00 0.00; O -0.75 -0.07 -0.96; O 0.86 -0.19 0.92; Ga -0.22 -1.50 1.72; Ga 0.45 -0.65 -2.25; O 2.13 -0.41 -1.50; O -1.90 -0.77 1.71; O 1.25 2.42 -0.52; Ga 2.67 -0.84 0.40; Zn 1.71 1.89 1.45; Ga -2.52 0.17 -1.51; O 0.11 -2.95 0.62; Ga 2.54 1.37 -1.19; O -0.11 -2.36 -2.40; Zn -1.14 -3.15 -0.87; O 3.32 0.93 0.51", "imaginary_wavenumber_cm⁻¹": 1041}, "end": {"hydrogen_is": "a hydroxyl", "hydrogen": [{"nearest_O_Å": 0.994, "next_O_Å": 1.82, "between_those_O_Å": 2.75, "nearest_O's_metals": "Ga at 1.92 Å (4 O), Ga at 2.05 Å (5 O), Zn at 2.41 Å (5 O)", "Bader_charge_e": 0.63}]}, "end_over_the_start_eV": {"r²SCAN": 0.18, "HSE06": 0.18, "DD-PBE0": 0.19, "HISS": 0.21, "HSE06, relaxed": 0.18}, "barrier_eV": {"r²SCAN": 0.43, "HSE06": 0.47, "DD-PBE0": 0.52, "HISS": 0.61, "HSE06, relaxed": 0.46}, "barrier's_range_across_methods": {"eV": 0.18, "percent_of_their_mean": 36}, "zero-point_change_eV": -0.13, "rates": {"100 °C": {"prefactor_THz": 770.0, "log10_of_the_rate_per_second": {"r²SCAN": 9.1, "HSE06": 8.6, "DD-PBE0": 7.9, "HISS": 6.7, "HSE06, relaxed": 8.6}, "range_in_decades": 2.4, "H's_rate_over_D's": 4.8}, "250 °C": {"prefactor_THz": 180.0, "log10_of_the_rate_per_second": {"r²SCAN": 10.2, "HSE06": 9.8, "DD-PBE0": 9.3, "HISS": 8.4, "HSE06, relaxed": 9.8}, "range_in_decades": 1.7, "H's_rate_over_D's": 3.1}, "400 °C": {"prefactor_THz": 89.0, "log10_of_the_rate_per_second": {"r²SCAN": 10.8, "HSE06": 10.5, "DD-PBE0": 10.1, "HISS": 9.4, "HSE06, relaxed": 10.5}, "range_in_decades": 1.3, "H's_rate_over_D's": 2.5}}}, {"hop": "the proton moves to another O", "saddles_on_the_way": 1, "at_the_highest": "H turns on its O", "H_moves_Å": [3.75], "film's_change": {"furthest_move": "O by 0.48 Å", "bonds_broken": "1 Zn–O"}, "saddle": {"its_unstable_mode_moves_most": "H", "hydrogen": [{"nearest_O_Å": 0.963, "next_O_Å": 2.23, "between_those_O_Å": 2.85, "nearest_O's_metals": "Ga at 1.88 Å (4 O), Ga at 1.89 Å (4 O)", "Bader_charge_e": 0.59}], "atoms_within_3.5_Å_of_the_moving_H_xyz": "H 0.00 0.00 0.00; O 0.10 -0.95 -0.10; O 0.46 1.00 1.94; Ga 1.94 -1.37 -0.18; Ga -1.44 -1.85 -0.69; Zn -1.95 1.51 -0.66; O -2.39 -0.36 -1.15; Ga -1.34 0.52 2.46; O 0.72 -0.23 -2.82; O -2.49 1.27 1.25; O -0.72 2.99 0.05; O 3.02 0.02 -0.63; Ga 0.66 2.77 1.26; O 2.01 -1.76 1.63; Ga 1.74 -0.22 2.63; O -1.01 -1.22 2.91; O -2.32 -2.42 0.82; O -1.54 1.81 -2.54", "imaginary_wavenumber_cm⁻¹": 398}, "end": {"hydrogen_is": "a hydroxyl", "hydrogen": [{"nearest_O_Å": 0.975, "next_O_Å": 2.06, "between_those_O_Å": 3.0, "nearest_O's_metals": "Ga at 1.89 Å (4 O), Ga at 1.91 Å (4 O)", "Bader_charge_e": 0.6}]}, "end_over_the_start_eV": {"r²SCAN": 0.58, "HSE06": 0.57, "DD-PBE0": 0.56, "HISS": 0.58, "HSE06, relaxed": 0.57}, "barrier_eV": {"r²SCAN": 0.74, "HSE06": 0.75, "DD-PBE0": 0.75, "HISS": 0.77, "HSE06, relaxed": 0.76}, "barrier's_range_across_methods": {"eV": 0.03, "percent_of_their_mean": 3}, "zero-point_change_eV": -0.01, "rates": {"100 °C": {"prefactor_THz": 13.0, "log10_of_the_rate_per_second": {"r²SCAN": 3.1, "HSE06": 2.9, "DD-PBE0": 2.9, "HISS": 2.7, "HSE06, relaxed": 2.9}, "range_in_decades": 0.4, "H's_rate_over_D's": 1.4}, "250 °C": {"prefactor_THz": 13.0, "log10_of_the_rate_per_second": {"r²SCAN": 6.0, "HSE06": 5.8, "DD-PBE0": 5.8, "HISS": 5.7, "HSE06, relaxed": 5.8}, "range_in_decades": 0.3, "H's_rate_over_D's": 1.4}, "400 °C": {"prefactor_THz": 13.0, "log10_of_the_rate_per_second": {"r²SCAN": 7.6, "HSE06": 7.5, "DD-PBE0": 7.5, "HISS": 7.4, "HSE06, relaxed": 7.4}, "range_in_decades": 0.2, "H's_rate_over_D's": 1.4}}}, {"hop": "the proton moves to another O", "saddles_on_the_way": 3, "at_the_highest": "H turns on its O", "H_moves_Å": [3.65], "film's_change": {"furthest_move": "Ga by 0.57 Å", "move_over_0.5_Å": "1 Ga and 1 O", "bonds_broken": "1 Ga–O", "bonds_made": "1 Ga–O"}, "saddle": {"its_unstable_mode_moves_most": "H", "hydrogen": [{"nearest_O_Å": 0.979, "next_O_Å": 1.82, "between_those_O_Å": 2.66, "nearest_O's_metals": "Ga at 1.93 Å (4 O), Ga at 1.95 Å (4 O)", "Bader_charge_e": 0.57}], "atoms_within_3.5_Å_of_the_moving_H_xyz": "H 0.00 0.00 0.00; O 0.18 -0.63 0.73; O -1.11 0.27 -1.42; Ga -1.76 -0.68 0.85; Ga 1.75 -1.28 -0.19; Ga 0.19 1.54 -1.76; O 1.62 -0.23 -1.70; O -1.90 1.06 1.43; O -2.60 -1.69 -0.39; Ga -2.16 -1.06 -2.07; O -1.16 2.85 -1.07; O 1.27 -2.99 -0.37; O 1.53 2.72 -1.17; Ga -2.16 2.58 0.43; O 2.60 1.81 1.44", "imaginary_wavenumber_cm⁻¹": 414}, "end": {"hydrogen_is": "a hydroxyl", "hydrogen": [{"nearest_O_Å": 0.982, "next_O_Å": 1.79, "between_those_O_Å": 2.51, "nearest_O's_metals": "Ga at 1.90 Å (4 O), Ga at 2.00 Å (5 O)", "Bader_charge_e": 0.6}]}, "end_over_the_start_eV": {"r²SCAN": 0.79, "HSE06": 0.78, "DD-PBE0": 0.78, "HISS": 0.8, "HSE06, relaxed": 0.79}, "barrier_eV": {"r²SCAN": 1.07, "HSE06": 1.08, "DD-PBE0": 1.09, "HISS": 1.13, "HSE06, relaxed": 1.08}, "barrier's_range_across_methods": {"eV": 0.06, "percent_of_their_mean": 5}, "zero-point_change_eV": -0.01, "rates": {"100 °C": {"prefactor_THz": 8.6, "log10_of_the_rate_per_second": {"r²SCAN": -1.6, "HSE06": -1.6, "DD-PBE0": -1.8, "HISS": -2.3, "HSE06, relaxed": -1.7}, "range_in_decades": 0.8, "H's_rate_over_D's": 1.3}, "250 °C": {"prefactor_THz": 8.1, "log10_of_the_rate_per_second": {"r²SCAN": 2.6, "HSE06": 2.5, "DD-PBE0": 2.4, "HISS": 2.0, "HSE06, relaxed": 2.5}, "range_in_decades": 0.5, "H's_rate_over_D's": 1.3}, "400 °C": {"prefactor_THz": 7.9, "log10_of_the_rate_per_second": {"r²SCAN": 4.8, "HSE06": 4.8, "DD-PBE0": 4.8, "HISS": 4.4, "HSE06, relaxed": 4.8}, "range_in_decades": 0.4, "H's_rate_over_D's": 1.3}}}], "notes": ["It also shifts to and from a neighbouring place, over less than 0.2 eV and with too low a barrier back to count as a hop."]}, {"charge": "−1", "start": {"hydrogen_is": "H on metal", "hydrogen": [{"nearest_O_Å": 2.688, "its_metals": "Ga at 1.55 Å (3 O), Zn at 2.02 Å (4 O)", "Bader_charge_e": -0.37}]}, "search": "42 relaxations at neighbouring places, 25 NEBs and 32 saddles", "ionising": "It can give electrons to the conduction band, as it becomes a hydroxyl. In r²SCAN the lowest such way found has its top 1.52 eV over the start. That is only an upper bound, and has no rate, since the band lies well over its true edge at this k-point.", "hops": [{"hop": "H moves among the metals", "saddles_on_the_way": 5, "at_the_highest": "a rearrangement on the way", "H_moves_Å": [3.12], "film's_change": {"furthest_move": "O by 2.05 Å", "move_over_0.5_Å": "5 O and 2 Ga", "bonds_broken": "1 Ga–O", "bonds_made": "4 Ga–O"}, "saddle": {"its_unstable_mode_moves_most": "H", "hydrogen": [{"nearest_O_Å": 2.288, "its_metals": "Ga at 1.73 Å (4 O), Zn at 2.01 Å (4 O), Ga at 2.10 Å (4 O)", "Bader_charge_e": -0.51}], "atoms_within_3.5_Å_of_the_moving_H_xyz": "H 0.00 0.00 0.00; Ga 0.04 -1.43 -0.98; Zn -0.40 1.56 -1.21; Ga 2.04 0.38 0.33; O -1.76 -1.45 -0.20; O 1.15 2.04 0.04; O 1.92 -1.08 -0.83; Ga -1.48 -1.30 1.65; O -0.36 -0.42 -2.55; O -1.16 0.35 2.42; O 1.83 -0.10 2.11; O -2.29 1.70 -0.80; O -0.10 -2.45 2.14; O 0.38 -3.32 -0.62; Zn 0.61 0.79 3.30", "imaginary_wavenumber_cm⁻¹": 104}, "end": {"hydrogen_is": "H on metal", "hydrogen": [{"nearest_O_Å": 2.242, "its_metals": "Ga at 1.70 Å (4 O), Ga at 1.88 Å (4 O), Ga at 2.17 Å (4 O)", "Bader_charge_e": -0.51}]}, "end_over_the_start_eV": {"r²SCAN": 0.67, "HSE06": 0.58, "DD-PBE0": 0.53, "HISS": 0.59, "HSE06, relaxed": 0.57}, "barrier_eV": {"r²SCAN": 0.87, "HSE06": 0.78, "DD-PBE0": 0.74, "HISS": 0.78}, "barrier's_range_across_methods": {"eV": 0.13, "percent_of_their_mean": 16}, "zero-point_change_eV": 0.03, "other_saddles_that_slow_it": [{"over_r²SCAN's_highest_eV": {"r²SCAN": -0.15, "HSE06": -0.1, "DD-PBE0": -0.08, "HISS": -0.03}, "imaginary_wavenumber_cm⁻¹": 171, "zero-point_change_eV": 0.0, "prefactor_THz": {"100 °C": 3.3, "250 °C": 3.1, "400 °C": 3.0}}], "rates": {"100 °C": {"prefactor_THz": 1.4, "log10_of_the_rate_per_second": {"r²SCAN": 0.4, "HSE06": 1.6, "DD-PBE0": 2.1, "HISS": 1.6}, "range_in_decades": 1.7, "H's_rate_over_D's": 1.1}, "250 °C": {"prefactor_THz": 1.6, "log10_of_the_rate_per_second": {"r²SCAN": 3.8, "HSE06": 4.6, "DD-PBE0": 5.0, "HISS": 4.6}, "range_in_decades": 1.2, "H's_rate_over_D's": 1.1}, "400 °C": {"prefactor_THz": 1.6, "log10_of_the_rate_per_second": {"r²SCAN": 5.7, "HSE06": 6.3, "DD-PBE0": 6.6, "HISS": 6.3}, "range_in_decades": 0.9, "H's_rate_over_D's": 1.1}}, "notes": ["At the saddle, a run in relaxed HSE06 failed.", "Its rates, and H's over D's (in r²SCAN), count the other saddle given too, while the barrier and the prefactor beside them are those of r²SCAN's highest alone. A height over it is from single points at both saddles, as the search left them, with spin tested only at a narrow gap."]}, {"hop": "from H on metal to a hydroxyl", "saddles_on_the_way": 3, "H_moves_Å": [2.34], "film's_change": {"furthest_move": "O by 1.25 Å", "move_over_0.5_Å": "6 O, 2 Zn and 2 Ga", "bonds_broken": "1 Ga–O and 1 Zn–O", "bonds_made": "3 Ga–O and 1 Zn–O"}, "saddle": {"its_unstable_mode_moves_most": "H", "hydrogen": [{"nearest_O_Å": 1.296, "next_O_Å": 2.48, "between_those_O_Å": 2.9, "nearest_O's_metals": "Ga at 1.83 Å (4 O), Zn at 2.00 Å (5 O), Ga at 2.32 Å (6 O)", "Bader_charge_e": 0.1}], "atoms_within_3.5_Å_of_the_moving_H_xyz": "H 0.00 0.00 0.00; O -0.06 0.26 -1.27; Ga -0.12 0.69 1.58; Zn 1.84 -0.03 -0.69; Ga -1.79 -0.29 -1.50; O -1.17 2.06 0.73; O -1.94 -1.83 -0.43; Ga 0.05 2.58 -1.20; O 1.78 2.17 -0.67; O 1.02 2.12 2.16; O 3.12 -0.06 0.84; O 0.74 -3.16 0.49; O -1.19 0.30 3.12; O -3.25 0.61 -0.73; O 1.91 -2.20 -1.79", "imaginary_wavenumber_cm⁻¹": 1152}, "end": {"hydrogen_is": "a hydroxyl", "hydrogen": [{"nearest_O_Å": 0.972, "next_O_Å": 1.98, "between_those_O_Å": 2.85, "nearest_O's_metals": "Ga at 1.86 Å (4 O), Zn at 2.12 Å (4 O)", "Bader_charge_e": 0.58}], "trapped_electrons": {"of_the_highest_filled_level": "Ga with 3 O has 30% (and gains 0.85 e), Zn with 4 O has 16% (and gains 0.27 e)", "closest_of_those_metals": "Ga–Zn at 2.47 Å, against 3.11 in the perfect film"}}, "end_over_the_start_eV": {"r²SCAN": 0.59, "HSE06": 0.58, "DD-PBE0": 0.64, "HISS": 0.84, "HSE06, relaxed": 0.57}, "barrier_eV": {"r²SCAN": 1.37, "HSE06": 1.44, "DD-PBE0": 1.52, "HISS": 1.74, "HSE06, relaxed": 1.44}, "barrier's_range_across_methods": {"eV": 0.37, "percent_of_their_mean": 25}, "zero-point_change_eV": -0.09, "rates": {"100 °C": {"prefactor_THz": 320.0, "log10_of_the_rate_per_second": {"r²SCAN": -4.0, "HSE06": -5.0, "DD-PBE0": -6.1, "HISS": -9.0, "HSE06, relaxed": -5.0}, "range_in_decades": 5.0, "H's_rate_over_D's": 3.2}, "250 °C": {"prefactor_THz": 110.0, "log10_of_the_rate_per_second": {"r²SCAN": 0.8, "HSE06": 0.1, "DD-PBE0": -0.7, "HISS": -2.8, "HSE06, relaxed": 0.1}, "range_in_decades": 3.6, "H's_rate_over_D's": 2.1}, "400 °C": {"prefactor_THz": 70.0, "log10_of_the_rate_per_second": {"r²SCAN": 3.6, "HSE06": 3.0, "DD-PBE0": 2.4, "HISS": 0.8, "HSE06, relaxed": 3.0}, "range_in_decades": 2.8, "H's_rate_over_D's": 1.8}}}]}], "note_on_the_runs": "A run of rough relaxations has up to four, with the time of all and the steps of the longest.", "run_times": ["rough r²SCAN relaxations of a search, in our DFT code, 22 runs (175 atoms): 246 to 1,340 s each on 4 vCPUs (AMD EPYC, Intel Xeon).", "rough r²SCAN bands, with their saddles and descents, in our DFT code, 82 runs (175 atoms): 248 to 5,414 s each on 4 vCPUs (AMD EPYC, Intel Xeon).", "rough r²SCAN bands, with their saddles and descents, in our DFT code, 8 runs (175 atoms): 212 to 2,162 s each on 8 vCPUs (AMD EPYC, AMD EPYC 9755).", "a rough r²SCAN saddle and its descents, in our DFT code (175 atoms): 705 s on 4 vCPUs (Intel Xeon).", "r²SCAN saddle search and single point, in our DFT code, 5 runs (175 atoms): 299 to 738 s each on 8 vCPUs (AMD EPYC 9755).", "single points in HSE06, DD-PBE0, HISS, with the search for lower states, in our DFT code, 12 runs (175 atoms): 37 to 65 s each on one H100.", "HSE06 saddle search and single point, in our DFT code, 5 runs (175 atoms): 27 to 41 s each on one H100.", "r²SCAN relaxation and single point, in our DFT code, 6 runs (175 atoms): 239 to 383 s each on 8 vCPUs (AMD EPYC 9755).", "HSE06 relaxation and single point, in our DFT code, 6 runs (175 atoms): 22 to 28 s each on one H100.", "the whole cell's rough r²SCAN force constants, by finite differences, in our DFT code, 10 runs (175 atoms): 173 to 259 s each on one H100.", "r²SCAN saddle search and single point, in our DFT code, 2 runs (175 atoms): 15 to 19 s each on one H100.", "single points in r²SCAN, HSE06, DD-PBE0, HISS, with the search for lower states, in our DFT code, 4 runs (175 atoms): 41 to 64 s each on one H100."]}